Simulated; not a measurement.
{"formula": "Li3As", "space_group": "P6_3/mmc", "property": "surface energy and band edges", "of": {"face": "(1 0 -1 1)", "termination": "Li, with 2 Li at 0.57 Å beneath it as cut"}, "method": {"name": "r²SCAN on a slab, with HSE06 for the band edges that are marked so", "program": "dft", "known_error": "In our tests on ten faces, ionisation energies were on average 0.4 eV off in HSE06 and 0.8 in r²SCAN, and up to 1.1 and 1.7 too low (MgO), and seven faces' affinities 0.3 and 0.4 eV off on average, and up to 0.9 and 1.2; the surface energy is untested."}, "notes": ["The cut breaks 21.3 Li–As (2.51 to 2.82 Å) bonds per nm², besides 29.3 Li–Li (2.57 to 2.84 Å) contacts, for the two new faces together.", "The slab is bare and stoichiometric. A learned potential (PET-OMat) chose its cut and starting positions, from which r²SCAN relaxed it, with its middle held. A reconstruction may have been missed."], "caution": "The crystal's structure or ground state is in some doubt; see the notes after the results.", "structure": {"cell": {"a": 4.353, "c": 7.772}, "sites": [["Li", "2b", 0, 0, 0.25], ["Li", "4f", "1/3", "2/3", 0.5848], ["As", "2c", "1/3", "2/3", 0.25]], "relaxed_in": "r²SCAN", "starting_structure": "a measured one from the Crystallography Open Database", "slab": {"atoms": 40, "thickness_A": 17.0, "surface_cell": {"a": 4.35, "b": 8.91, "gamma": 75.9}}}, "values": {"surface_energy_J_per_m2": 0.67, "ionisation_energy_eV": 3.04, "electron_affinity_eV": 1.99, "ionisation_energy_hse06_eV": 3.21, "electron_affinity_hse06_eV": 2.03, "gap_at_face_eV": 1.05, "tensile_surface_stress_averaged_over_directions_N_per_m": 0.3, "outer_atoms_move_out_from_slab_middle_A": {"Li": -0.37}}, "ground_state": {"method": "r²SCAN", "program": "dft", "energy_above_hull_meV_per_atom": 0, "magnetic_order": "none"}, "notes_on_the_results": {"notes": ["The remaining notes are on the crystal's structure and ground state.", "Learned potentials relaxed some other structures of this formula and put them higher, and DFT didn't calculate them, so one may still be lower.", "At its size, the gap in r²SCAN is typically 20 to 40% too narrow, by our tests, and can be under half the real one."]}, "run_times": {"this_property": ["The learned potential PET-OMat, first guess at the structure, which DFT may not use (8 atoms): 10 s on 4 vCPUs (AMD EPYC).", "The learned potential PET-OMat, screening and relaxations of candidate slabs, 3 runs (at most 128 atoms): from 43 s (1 face) to 5.1 min (13 faces) on 16 vCPUs (AMD EPYC), summing to 6.9 min.", "r²SCAN relaxation in a fixed cell (16 atoms, 16 k-points, cell with vacuum, 3 steps): 11 s on 4 vCPUs (Intel Xeon).", "r²SCAN relaxation in a fixed cell, 5 runs (cell with vacuum): from 10 s (24 atoms, 16 k-points, 2 steps) to 37 s (40 atoms, 8 k-points, 5 steps) on 16 vCPUs (Intel Xeon), summing to 95 s.", "r²SCAN single point, 11 runs: from 2 s (8 atoms, 100 k-points) to 32 s (40 atoms, 15 k-points, cell with vacuum) on 4 vCPUs, summing to 2.8 min.", "r²SCAN single point (40 atoms, 15 k-points, cell with vacuum): 28 s on 16 vCPUs (Intel Xeon).", "r²SCAN single point with band energies, 3 runs (cell with vacuum): from 12 s (24 atoms, 25 k-points, bands at 16 k-points) to 44 s (40 atoms, 15 k-points, bands at 35 k-points) on 16 vCPUs (Intel Xeon), summing to 84 s.", "r²SCAN single point with band energies, 2 runs (8 atoms, bands at 1 k-point): 6 s (75 k-points) and 7 s (144 k-points) on 4 vCPUs (Intel Xeon).", "HSE06 single point with band energies (8 atoms, 144 k-points, bands at 1 k-point): 16 s on 16 vCPUs (AMD EPYC).", "HSE06 single point, 3 runs (cell with vacuum): from 10 s (16 atoms, 9 k-points) to 36 s (24 atoms, 9 k-points) on 16 vCPUs (Intel Xeon), summing to 69 s.", "Together these used 3.4 vCPU-hours.", "These runs were for 3 cuts of its faces together."]}}